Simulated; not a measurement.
{"formula": "Mn2Au8Zn", "space_group": "C2/m", "property": "relaxed structure and formation energy", "method": {"name": "r²SCAN", "program": "dft", "known_error": "On magnetic metals in our tests, it missed measured formation enthalpies by 0.08 eV per atom and volumes by 2% on average. Its competing phases and elements may have used any of our builds. Put on one zero, their energies agreed within 0.13 meV per atom in nine of ten, but about one magnetic run in fifty ended in another state."}, "notes": ["A learned potential took the relaxation's first steps, and DFT finished it. No distortion of lower symmetry was looked for, except any that an order of spins or orbitals brings, so the crystal may be unstable against one.", "The values with spin–orbit coupling rest on a further run, with no atom moved and the spins started along c. All the others leave it out.", "The hull is built from a list of measured and predicted phases of these elements, in the same method. Most of those were relaxed by a learned potential and then loosely by DFT, which in a few left the potential's cell as it was.", "In our tests the cohesive energies of 22 transition metals missed by 0.4 eV per atom on average, and a compound carries its elements' errors in proportion.", "The states at the Fermi level are averaged over about 0.1 eV.", "A label such as Au1 counts that element's sites, in the structure's order.", "The formation energy is relative to antiferromagnetic δ-Mn (lower in r²SCAN than its usual form), fcc Au and hcp Zn.", "Our list of phases has no other structure of this formula, so none was compared.", "r²SCAN can give a metal moments that are too large, or that the real one lacks, and can choose the wrong order."], "structure": {"cell": {"a": 14.489, "b": 4.117, "c": 6.529, "beta": 108.09}, "sites": [["Mn", "4i", 0.2769, 0, 0.3575], ["Au", "4i", 0.0982, 0, 0.4439], ["Au", "4i", 0.179, 0, 0.9093], ["Au", "4i", 0.3593, 0, 0.8124], ["Au", "4i", 0.456, 0, 0.2722], ["Zn", "2a", 0, 0, 0]], "relaxed_in": "r²SCAN", "before_relaxation": {"source": "a calculated one from the Alexandria database", "space_group": "C2/m", "cell": {"a": 14.351, "b": 4.234, "c": 6.643, "beta": 109.88}, "sites": [["Mn", "4i", 0.2789, 0, 0.3554], ["Au", "4i", 0.1001, 0, 0.4477], ["Au", "4i", 0.1777, 0, 0.9129], ["Au", "4i", 0.3545, 0, 0.8029], ["Au", "4i", 0.4578, 0, 0.2693], ["Zn", "2a", 0, 0, 0]]}}, "values": {"formation_energy_eV_per_atom": -0.196, "energy_above_hull_meV_per_atom": 26, "cohesive_energy_eV_per_atom": 3.41, "band_gap_eV": 0.0, "states_at_fermi_level_per_eV_per_atom": 0.26, "unenhanced_sommerfeld_coefficient_mJ_per_K2_per_mol_of_atoms": 0.62, "density_g_per_cm3": 15.71, "volume_Å3_per_atom": 16.83, "magnetic_order": "antiferromagnetic", "kind_of_order_is_decided_in_this_method": true, "net_moment_μB_per_formula_unit": 0.0, "formation_energy_with_spin_orbit_eV_per_atom": -0.206, "band_gap_with_spin_orbit_eV": 0.0, "states_at_fermi_level_with_spin_orbit_per_eV_per_atom": 0.27, "dimensions_of_bonding": 3, "is_polar": false, "nearest_neighbours_Å": {"Mn–Au": 2.78, "Au–Zn": 2.8}, "neighbours": {"Mn": "10 Au at 2.78 to 2.89 Å and 2 Mn at 3.04 Å [cuboctahedron]", "Au1": "3 Mn (2 at 2.78 and 1 at 2.82 Å), 1 Zn at 2.80 Å and 8 Au at 2.84 to 3.15 Å [cuboctahedron]", "Au2": "3 Mn (1 at 2.83 and 2 at 2.89 Å), 8 Au at 2.83 to 2.91 Å and 1 Zn at 2.83 Å [cuboctahedron]", "Au3": "3 Mn (2 at 2.83 and 1 at 2.84 Å), 7 Au at 2.84 to 2.91 Å and 2 Zn at 2.89 Å [cuboctahedron]", "Au4": "1 Mn at 2.82 Å, 9 Au at 2.83 to 3.03 Å and 2 Zn at 2.92 Å [cuboctahedron]", "Zn": "12 Au at 2.80 to 2.92 Å [cuboctahedron]"}, "shortest_distances_of_other_pairs_Å": {"Mn–Zn": 3.97}, "lowest_mixture_of_other_formulas": [{"formula": "MnAu2", "space_group": "I4/mmm", "share_of_atoms": 0.409, "formation_energy_eV_per_atom": -0.299, "structure_is_from": "the Materials Project"}, {"formula": "Au3Zn", "space_group": "Cmce", "share_of_atoms": 0.364, "formation_energy_eV_per_atom": -0.149, "structure_is_from": "the Materials Project"}, {"formula": "MnAu4", "space_group": "I4/m", "share_of_atoms": 0.227, "formation_energy_eV_per_atom": -0.199, "structure_is_from": "the Materials Project"}], "energy_above_that_mixture_meV_per_atom": 26}, "run_times": {"relaxation_and_ground_state": ["The learned potential PET-OMat, first guess at the structure, which DFT may not use (11 atoms): 7 s on 4 vCPUs (Intel Xeon).", "r²SCAN single point (11 atoms, 60 k-points, spin-polarised): 25 s on 4 vCPUs (Intel Xeon).", "r²SCAN single point, 18 runs (spin-polarised): from 9 s (11 atoms, 240 k-points, light settings) to 53 s (22 atoms, 144 k-points, light settings) on 16 vCPUs, summing to 7.9 min.", "r²SCAN relaxation, 4 runs (11 atoms, spin-polarised): from 19 s to 50 s (both of those: 225 k-points, 6 steps) on 16 vCPUs, summing to 2.7 min.", "r²SCAN single point with band energies (11 atoms, 512 k-points, bands at 366 k-points, spin-polarised): 1.7 min on 16 vCPUs (Intel Xeon).", "r²SCAN single point with density of states (11 atoms, 135 k-points, 1,080-point k-mesh for the density of states, spin-polarised): 46 s on 16 vCPUs (AMD EPYC).", "r²SCAN+SOC single point with density of states (11 atoms, 135 k-points, 1,080-point k-mesh for the density of states): 2.9 min on 16 vCPUs (AMD EPYC).", "Together these used 4.3 vCPU-hours."]}}